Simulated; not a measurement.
{"formula": "VMn5Ga4", "space_group": "P4/mmm", "property": "magnetic moments under pressure", "method": {"name": "r²SCAN, from cells of slightly less and more volume with the shape and atoms relaxed, at 0 K", "program": "dft", "known_error": "In our tests of r²SCAN on three strongly magnetic metals, the net moment's fall with pressure was within 12% of the measured one in two of them, but three times too small in YFe₂, and in 29 crystals whose d ln m/d ln V was 1 or more, another meta-GGA found no magnetic order in half, and typically differed by a factor of two in the rest."}, "notes": ["r²SCAN can give V, Cr or Mn moments that are too large, or that the real metal lacks, and may then make it far too soft. In one test, on ten metals in which a third or more of the atoms were of those elements and had at least 1 μB, three bulk moduli were 24 to 43% below the measured ones, and the rest within 18%.", "The remaining notes are on the crystal's structure and ground state.", "r²SCAN can give a metal moments that are too large, or that the real one lacks, and can choose the wrong order.", "r²SCAN's large moments on Mn made several metals' volumes over 5% too large in our tests."], "caution": "The crystal's structure or ground state is in some doubt; see the notes after the results.", "values": {"log_moment_slope_with_log_volume": 0.9, "hydrostatic_bulk_modulus_GPa": 83.2}, "structure": {"cell": {"a": 3.015, "c": 15.704}, "sites": [["V", "1a", 0, 0, 0], ["Mn", "1d", 0.5, 0.5, 0.5], ["Mn", "2h", 0.5, 0.5, 0.091], ["Mn", "2h", 0.5, 0.5, 0.2937], ["Ga", "2g", 0, 0, 0.1888], ["Ga", "2g", 0, 0, 0.3949]], "relaxed_in": "r²SCAN", "starting_structure": "a calculated one from the Alexandria database"}, "ground_state": {"method": "r²SCAN", "program": "dft", "energy_above_hull_meV_per_atom": 63, "magnetic_order": "ferrimagnetic", "kind_of_order_is_decided_in_this_method": false}, "notes_on_the_results": {"notes": ["With 2% less and more volume (steps of 0.02 in ln V), and the shape and atoms relaxed, in the same magnetic order, the pressure changes by +1.74 and −1.59 GPa, which is a bulk modulus of 83.2 GPa. Each 1% of volume changes a by 0.35% and c by 0.30%.", "The integral of the spin density's size, which is 2.10 μB per atom, changes by −1.85% when squeezed and by +1.76% when stretched, so d ln m/d ln V is 0.90. The net moment changes by −0.134 and +0.131 μB per formula unit.", "The remaining notes are on the crystal's structure and ground state.", "The magnetic order is undecided, since the lowest states are too close to rank with confidence."]}, "run_times": {"this_property": ["r²SCAN relaxation in a fixed cell, 5 runs (10 atoms, 676 k-points, spin-polarised): from 25 s (1 step) to 50 s (3 steps) on 16 vCPUs (Intel Xeon), summing to 3.2 min."]}}